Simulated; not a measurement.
{"formula": "CsRb2Tl3Cl6", "space_group": "C2/m", "property": "orbital make-up of the electronic states", "method": {"name": "r²SCAN+rVV10, with Löwdin's projections of the states", "program": "our DFT code", "known_error": "In our tests on 61 crystals, our DFT code and VASP agreed within 0.05 eV on a centre and 1 point on a share nine times in ten, but another choice of orbitals often changes a share by 10 to 60% of itself, and typically moves a centre by 0.1 eV, or by 0.3 for an early metal's d and 0.7 for a metal's p."}, "notes": ["Our DFT code projects the states on free atoms' orbitals, made orthogonal by Löwdin's method, and our own script averages over energy, so counts and shares are approximate.", "A shell's centre is the mean energy of the middle 80% of its filled states, over all its element's atoms, and its marks are the means around their 10% and 90% points. Its count includes its share of the bonds, so a formally empty shell has one too.", "Energies are from the valence-band top, and states are counted down to −17 eV. A shell may have gaps between its marks, so its centre is a mean and needn't be a level. Weight in a distant band can pull a mark far out, and the centre too.", "The shares of the highest filled and the lowest empty state are means over any states that are degenerate with them. Those within 0.3 eV can differ, since a flatter band nearby can outweigh that state.", "The rest of the states lies in shells that aren't named, such as most elements' outer s, or in no orbital, as between the atoms. Most metals' empty p shells aren't projected on, so their neighbours' counts and shares take in part of that weight.", "The empty d shell of Cs isn't projected on, so the other atoms' shares take in part of that weight.", "These states are calculated without spin–orbit coupling, which would split Cs 5p, Rb 4p and Tl 6p.", "The remaining notes are on the crystal's structure and ground state.", "Without spin–orbit coupling, the gap in r²SCAN+rVV10 of a halide of Tl or Pb is typically about 10% too narrow.", "With spin–orbit coupling a gap in r²SCAN+rVV10 is usually too narrow, so it needn't be nearer the real one than the gap without."], "structure": {"cell": {"a": 19.996, "b": 4.617, "c": 9.203, "beta": 102.21}, "sites": [["Cs", "2a", 0, 0, 0], ["Rb", "4i", 0.3321, 0, 0.6587], ["Tl", "2c", 0, 0, 0.5], ["Tl", "4i", 0.3339, 0, 0.1638], ["Cl", "4i", 0.1663, 0, 0.5935], ["Cl", "4i", 0.1749, 0, 0.0924], ["Cl", "4i", 0.4977, 0, 0.7331]], "relaxed_in": "r²SCAN+rVV10", "starting_structure": "a calculated one from the Alexandria database"}, "values": {"filled_shells": {"Cs 5p": {"electrons_per_atom": 6.0, "centre_eV": -6.8, "lower_mark_eV": -6.9, "upper_mark_eV": -6.4}, "Rb 4p": {"electrons_per_atom": 6.0, "centre_eV": -9.27, "lower_mark_eV": -9.3, "upper_mark_eV": -9.2}, "Tl 6s": {"electrons_per_atom": 1.9, "centre_eV": -3.07, "lower_mark_eV": -4.1, "upper_mark_eV": -0.2}, "Tl 6p": {"electrons_per_atom": 0.7, "centre_eV": null, "lower_mark_eV": null, "upper_mark_eV": -1.6}, "Cl 3p": {"electrons_per_atom": 5.6, "centre_eV": -1.52, "lower_mark_eV": -2.6, "upper_mark_eV": -0.7}}, "shares_within_0.3_eV_of_the_valence_band_top_percent": {"Cl 3p": 67, "Tl 6s": 31, "the rest": 2}, "shares_within_0.3_eV_of_the_conduction_band_bottom_percent": {"Tl 6p": 65, "Cl 3p": 2, "the rest": 33}, "shares_of_the_highest_filled_state_percent": {"Cl 3p": 67, "Tl 6s": 31, "the rest": 3}, "shares_of_the_lowest_empty_state_percent": {"Tl 6p": 63, "Cl 3p": 1, "the rest": 37}}, "ground_state": {"method": "r²SCAN+rVV10", "program": "our DFT code", "energy_above_hull_meV_per_atom": 34, "magnetic_order": "none"}, "notes_on_the_results": {"notes": ["Part of Tl 6p lies far down, among the s bands, which pull its lower mark down to −13.8 eV, and can pull its centre too, which comes out at −3.99 eV, so neither is given as a value.", "The highest energy at which Cs 5p holds most of the states is −6.66 eV, and the next band begins 2.50 eV above that. The highest energy at which Rb 4p holds most of the states is −9.16 eV, and the next band begins 2.15 eV above that."]}, "run_times": {"this_property": ["Our DFT code, r²SCAN+rVV10 single point with density of states (12 atoms, 108 k-points, 1,183-point k-mesh for the density of states): 86 s on 16 vCPUs (Intel Xeon)."]}}